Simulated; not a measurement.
{"formula": "Mg2IrGe2", "space_group": "C2/m", "property": "Bader charges", "method": {"name": "r²SCAN, with Bader's analysis of the density", "program": "our DFT code", "known_error": "In our tests on over 100 crystals, our DFT code's and VASP's mean charges of an element differed by 0.01 e in the median, and by about 0.3 e at most, in perchlorates, where our DFT code's match a calculation with all the electrons."}, "notes": ["Sites are numbered by element in the order of the structure's list, and are given only where an element's atoms differ by 0.05 e or more.", "A Bader charge is not an oxidation state: in a salt it's usually smaller, and in an alloy it also counts how the atoms share the space.", "Our own script averages the atoms' charges, and gives any maximum of the density on a bond between two like atoms of a non-metal or metalloid to those atoms.", "Electrons between the atoms, as in an electride, count as an atom's unless the density has a maximum there.", "The values leave out spin–orbit coupling."], "values": {"mean_charges_e": {"Mg": 1.61, "Ir": -1.93, "Ge": -0.64}, "charges_of_unlike_sites_e": {"Ge1": -0.05, "Ge2": -1.24}, "mean_basin_volumes_Å3": {"Mg": 6.4, "Ir": 28.7, "Ge": 24.0}}, "structure": {"cell": {"a": 9.658, "b": 4.069, "c": 10.046, "beta": 114.8}, "sites": [["Mg", "4i", 0.0014, 0, 0.1782], ["Mg", "4i", 0.1925, 0, 0.6203], ["Ir", "4i", 0.2831, 0, 0.1681], ["Ge", "4i", 0.3524, 0, 0.9496], ["Ge", "4i", 0.4733, 0, 0.6115]], "relaxed_in": "r²SCAN", "starting_structure": "a calculated one from the Alexandria database"}, "ground_state": {"method": "r²SCAN", "program": "our DFT code", "energy_above_hull_meV_per_atom": 27, "magnetic_order": "none"}, "run_times": {"this_property": ["Our DFT code, r²SCAN single point with Bader charges (10 atoms, 540 k-points): 15 s on 16 vCPUs (AMD EPYC)."]}}